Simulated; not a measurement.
{"formula": "LiBaB9O15", "space_group": "R3c", "property": "Raman spectrum", "method": {"name": "harmonic modes at Γ, from force constants, Born charges and Raman tensors by perturbation theory in r²SCAN, with Placzek's formula for a powder's areas at 532 nm and 300 K, off resonance", "program": "The DFT code, with our own scripts for the modes, their symmetries and their areas", "known_error": "In our tests on 40 insulators, half of 110 measured Raman lines were met within 1.4%, and nine in ten within 7%; the line of largest area was the one that is measured strongest in 8 of 10 crystals (whose spectra we took from memory), and no efficiency was set against a measured one."}, "notes": ["Strongest means of largest area. Widths aren't calculated, and a narrow line may stand taller.", "Only a few kinds of bond are examined in naming a mode's motion, so it may also stretch others.", "Polar modes are given at their transverse frequencies, with only the Raman area that is scattered within about 15 cm⁻¹ of those. Their longitudinal and oblique waves scatter at other frequencies, and are left out of the lines, the total and the shares.", "Stability away from Γ wasn't calculated.", "The remaining notes are on the crystal's structure and ground state.", "The gap in r²SCAN is typically 20 to 30% too narrow, by our tests."], "caution": "Some of these results are doubtful; see the notes after them.", "structure": {"cell": {"a": 11.001, "c": 17.074}, "sites": [["Li", "6a", 0, 0, -0.0001], ["Ba", "6a", 0, 0, 0.2389], ["B", "18b", -0.0014, 0.43, 0.4831], ["B", "18b", 0.0656, 0.2684, 0.4222], ["B", "18b", 0.1296, 0.3984, 0.2111], ["O", "18b", 0.0168, 0.2682, 0.2053], ["O", "18b", 0.079, 0.3972, 0.4273], ["O", "18b", 0.1048, 0.5513, 0.0267], ["O", "18b", 0.1603, 0.4958, 0.1506], ["O", "18b", 0.2184, 0.4405, 0.2729]], "relaxed_in": "r²SCAN", "starting_structure": "a measured one from the Crystallography Open Database"}, "values": {"lines_allowed_by_symmetry": 76, "strongest_line_cm-1": 212, "strongest_line_percent_of_area": 14, "strongest_line_efficiency_1e-9_per_cm_per_sr": 8.8, "total_efficiency_1e-9_per_cm_per_sr": 62, "lines": [{"frequency_cm-1": 43, "symmetry": "A1", "area_percent_of_strongest": null, "kinetic_energy_and_motion": "Ba 53%, O 23%, Li 16%"}, {"frequency_cm-1": 87, "symmetry": "E", "area_percent_of_strongest": "<1", "kinetic_energy_and_motion": "Ba 69%, O 24%"}, {"frequency_cm-1": 93, "symmetry": "A1", "area_percent_of_strongest": 10, "kinetic_energy_and_motion": "O 65%, Li 17%"}, {"frequency_cm-1": 97, "symmetry": "E", "area_percent_of_strongest": 3, "kinetic_energy_and_motion": "Ba 62%, O 28%"}, {"frequency_cm-1": 101, "symmetry": "E", "area_percent_of_strongest": 7, "kinetic_energy_and_motion": "O 66%, B 23%"}, {"frequency_cm-1": 104, "symmetry": "E", "area_percent_of_strongest": 1, "kinetic_energy_and_motion": "O 63%, Ba 26%"}, {"frequency_cm-1": 122, "symmetry": "E", "area_percent_of_strongest": 87, "kinetic_energy_and_motion": "O 90%"}, {"frequency_cm-1": 132, "symmetry": "E", "area_percent_of_strongest": 64, "kinetic_energy_and_motion": "O 79%, B 20%"}, {"frequency_cm-1": 137, "symmetry": "A1", "area_percent_of_strongest": 12, "kinetic_energy_and_motion": "O 58%, Li 20%, B 17%"}, {"frequency_cm-1": 145, "symmetry": "E", "area_percent_of_strongest": "<1", "kinetic_energy_and_motion": "O 80%, B 16%"}, {"frequency_cm-1": 160, "symmetry": "A1", "area_percent_of_strongest": "<1", "kinetic_energy_and_motion": "O 84%, B 16%"}, {"frequency_cm-1": 162, "symmetry": "A1", "area_percent_of_strongest": 5, "kinetic_energy_and_motion": "O 45%, Li 41%"}, {"frequency_cm-1": 182, "symmetry": "E", "area_percent_of_strongest": 7, "kinetic_energy_and_motion": "O 84%"}, {"frequency_cm-1": 203, "symmetry": "E", "area_percent_of_strongest": "<1", "kinetic_energy_and_motion": "O 92%"}, {"frequency_cm-1": 212, "symmetry": "A1", "area_percent_of_strongest": 100, "kinetic_energy_and_motion": "O 83%, B 16%"}, {"frequency_cm-1": 229, "symmetry": "A1", "area_percent_of_strongest": "<1", "kinetic_energy_and_motion": "O 85%"}, {"frequency_cm-1": 243, "symmetry": "E", "area_percent_of_strongest": "<1", "kinetic_energy_and_motion": "O 81%, B 17%"}, {"frequency_cm-1": 254, "symmetry": "E", "area_percent_of_strongest": 12, "kinetic_energy_and_motion": "O 92%"}, {"frequency_cm-1": 317, "symmetry": "E", "area_percent_of_strongest": 1, "kinetic_energy_and_motion": "O 74%, Li 15%"}, {"frequency_cm-1": 335, "symmetry": "E", "area_percent_of_strongest": "<1", "kinetic_energy_and_motion": "O 72%, Li 15%"}, {"frequency_cm-1": 346, "symmetry": "E", "area_percent_of_strongest": 8, "kinetic_energy_and_motion": "O 83%, B 15%"}, {"frequency_cm-1": 349, "symmetry": "E", "area_percent_of_strongest": 4, "kinetic_energy_and_motion": "O 84%"}, {"frequency_cm-1": 371, "symmetry": "A1", "area_percent_of_strongest": 1, "kinetic_energy_and_motion": "O 92%"}, {"frequency_cm-1": 397, "symmetry": "E", "area_percent_of_strongest": 12, "kinetic_energy_and_motion": "O 81%, B 19%"}, {"frequency_cm-1": 404, "symmetry": "A1", "area_percent_of_strongest": "<1", "kinetic_energy_and_motion": "O 84%"}, {"frequency_cm-1": 452, "symmetry": "E", "area_percent_of_strongest": "<1", "kinetic_energy_and_motion": "O 61%, Li 27%"}, {"frequency_cm-1": 472, "symmetry": "E", "area_percent_of_strongest": 1, "kinetic_energy_and_motion": "Li 46%, O 43%"}, {"frequency_cm-1": 491, "symmetry": "E", "area_percent_of_strongest": "<1", "kinetic_energy_and_motion": "O 59%, B 27%"}, {"frequency_cm-1": 497, "symmetry": "E", "area_percent_of_strongest": "<1", "kinetic_energy_and_motion": "O 77%, B 20%"}, {"frequency_cm-1": 510, "symmetry": "E", "area_percent_of_strongest": 14, "kinetic_energy_and_motion": "O 71%, B 26%"}, {"frequency_cm-1": 521, "symmetry": "A1", "area_percent_of_strongest": "<1", "kinetic_energy_and_motion": "O 72%, B 28%"}, {"frequency_cm-1": 529, "symmetry": "E", "area_percent_of_strongest": 1, "kinetic_energy_and_motion": "O 63%, Li 30%"}, {"frequency_cm-1": 534, "symmetry": "A1", "area_percent_of_strongest": 45, "kinetic_energy_and_motion": "O 79%, B 20%"}, {"frequency_cm-1": 542, "symmetry": "E", "area_percent_of_strongest": 9, "kinetic_energy_and_motion": "O 69%, Li 25%"}, {"frequency_cm-1": 589, "symmetry": "E", "area_percent_of_strongest": "<1", "kinetic_energy_and_motion": "O 68%, B 30%"}, {"frequency_cm-1": 610, "symmetry": "E", "area_percent_of_strongest": "<1", "kinetic_energy_and_motion": "O 57%, B 43%"}, {"frequency_cm-1": 628, "symmetry": "A1", "area_percent_of_strongest": 24, "kinetic_energy_and_motion": "O 69%, B 31%"}, {"frequency_cm-1": 649, "symmetry": "A1", "area_percent_of_strongest": "<1", "kinetic_energy_and_motion": "O 50%, B 50%"}, {"frequency_cm-1": 666, "symmetry": "E", "area_percent_of_strongest": "<1", "kinetic_energy_and_motion": "B 62%, O 38%"}, {"frequency_cm-1": 667, "symmetry": "E", "area_percent_of_strongest": "<1", "kinetic_energy_and_motion": "B 68%, O 31%"}, {"frequency_cm-1": 685, "symmetry": "A1", "area_percent_of_strongest": 41, "kinetic_energy_and_motion": "B 58%, O 42%"}, {"frequency_cm-1": 690, "symmetry": "E", "area_percent_of_strongest": "<1", "kinetic_energy_and_motion": "B 67%, O 33%"}, {"frequency_cm-1": 717, "symmetry": "E", "area_percent_of_strongest": "<1", "kinetic_energy_and_motion": "O 54%, B 45%"}, {"frequency_cm-1": 724, "symmetry": "E", "area_percent_of_strongest": 22, "kinetic_energy_and_motion": "B 50%, O 49%"}, {"frequency_cm-1": 735, "symmetry": "A1", "area_percent_of_strongest": "<1", "kinetic_energy_and_motion": "B 53%, O 47%"}, {"frequency_cm-1": 763, "symmetry": "E", "area_percent_of_strongest": 4, "kinetic_energy_and_motion": "O 61%, B 39%"}, {"frequency_cm-1": 781, "symmetry": "A1", "area_percent_of_strongest": 58, "kinetic_energy_and_motion": "O 92%"}, {"frequency_cm-1": 783, "symmetry": "E", "area_percent_of_strongest": 4, "kinetic_energy_and_motion": "O 89%"}, {"frequency_cm-1": 787, "symmetry": "E", "area_percent_of_strongest": "<1", "kinetic_energy_and_motion": "O 90%"}, {"frequency_cm-1": 822, "symmetry": "E", "area_percent_of_strongest": 10, "kinetic_energy_and_motion": "O 68%, B 32%"}, {"frequency_cm-1": 851, "symmetry": "E", "area_percent_of_strongest": "<1", "kinetic_energy_and_motion": "O 59%, B 41%"}, {"frequency_cm-1": 903, "symmetry": "A1", "area_percent_of_strongest": "<1", "kinetic_energy_and_motion": "B 61%, O 39%; stretches B–O"}, {"frequency_cm-1": 939, "symmetry": "E", "area_percent_of_strongest": 20, "kinetic_energy_and_motion": "B 60%, O 40%; stretches B–O"}, {"frequency_cm-1": 945, "symmetry": "A1", "area_percent_of_strongest": 12, "kinetic_energy_and_motion": "O 55%, B 45%; stretches B–O"}, {"frequency_cm-1": 958, "symmetry": "E", "area_percent_of_strongest": "<1", "kinetic_energy_and_motion": "B 69%, O 31%; stretches B–O"}, {"frequency_cm-1": 979, "symmetry": "A1", "area_percent_of_strongest": 3, "kinetic_energy_and_motion": "B 67%, O 33%; stretches B–O"}, {"frequency_cm-1": 988, "symmetry": "E", "area_percent_of_strongest": 1, "kinetic_energy_and_motion": "B 63%, O 37%; stretches B–O"}, {"frequency_cm-1": 991, "symmetry": "A1", "area_percent_of_strongest": 34, "kinetic_energy_and_motion": "O 60%, B 40%; stretches B–O"}, {"frequency_cm-1": 1001, "symmetry": "E", "area_percent_of_strongest": 1, "kinetic_energy_and_motion": "B 56%, O 44%; stretches B–O"}, {"frequency_cm-1": 1007, "symmetry": "E", "area_percent_of_strongest": "<1", "kinetic_energy_and_motion": "O 70%, B 30%; stretches B–O"}, {"frequency_cm-1": 1066, "symmetry": "E", "area_percent_of_strongest": "<1", "kinetic_energy_and_motion": "O 55%, B 45%; stretches B–O"}, {"frequency_cm-1": 1112, "symmetry": "E", "area_percent_of_strongest": "<1", "kinetic_energy_and_motion": "O 66%, B 33%; stretches B–O"}, {"frequency_cm-1": 1115, "symmetry": "A1", "area_percent_of_strongest": "<1", "kinetic_energy_and_motion": "O 82%, B 17%; stretches B–O"}, {"frequency_cm-1": 1118, "symmetry": "E", "area_percent_of_strongest": "<1", "kinetic_energy_and_motion": "O 65%, B 35%; stretches B–O"}, {"frequency_cm-1": 1243, "symmetry": "A1", "area_percent_of_strongest": "<1", "kinetic_energy_and_motion": "B 64%, O 36%; stretches B–O"}, {"frequency_cm-1": 1263, "symmetry": "E", "area_percent_of_strongest": 8, "kinetic_energy_and_motion": "B 67%, O 33%; stretches B–O"}, {"frequency_cm-1": 1284, "symmetry": "E", "area_percent_of_strongest": "<1", "kinetic_energy_and_motion": "B 72%, O 28%; stretches B–O"}, {"frequency_cm-1": 1360, "symmetry": "E", "area_percent_of_strongest": "<1", "kinetic_energy_and_motion": "B 69%, O 31%; stretches B–O"}, {"frequency_cm-1": 1366, "symmetry": "E", "area_percent_of_strongest": "<1", "kinetic_energy_and_motion": "B 68%, O 32%; stretches B–O"}, {"frequency_cm-1": 1402, "symmetry": "A1", "area_percent_of_strongest": 27, "kinetic_energy_and_motion": "B 71%, O 29%; stretches B–O"}, {"frequency_cm-1": 1407, "symmetry": "E", "area_percent_of_strongest": 2, "kinetic_energy_and_motion": "B 77%, O 23%; stretches B–O"}, {"frequency_cm-1": 1413, "symmetry": "A1", "area_percent_of_strongest": 7, "kinetic_energy_and_motion": "B 74%, O 26%; stretches B–O"}, {"frequency_cm-1": 1417, "symmetry": "E", "area_percent_of_strongest": 2, "kinetic_energy_and_motion": "B 78%, O 22%; stretches B–O"}, {"frequency_cm-1": 1425, "symmetry": "A1", "area_percent_of_strongest": 9, "kinetic_energy_and_motion": "B 79%, O 21%; stretches B–O"}, {"frequency_cm-1": 1479, "symmetry": "E", "area_percent_of_strongest": "<1", "kinetic_energy_and_motion": "B 71%, O 29%; stretches B–O"}, {"frequency_cm-1": 1516, "symmetry": "E", "area_percent_of_strongest": 8, "kinetic_energy_and_motion": "B 70%, O 30%; stretches B–O"}], "optical_modes_by_where_symmetry_allows_them": {"Raman and infrared": "25A1 + 51E", "neither Raman nor infrared": "26A2"}, "mean_electronic_permittivity": 2.4}, "ground_state": {"method": "r²SCAN", "program": "dft", "energy_above_hull_meV_per_atom": 0, "magnetic_order": "none"}, "notes_on_the_results": {"notes": ["Its lines under 50 cm⁻¹ aren't counted among the strongest, in the shares or in the efficiencies. They lie close to the laser's own line, and their areas go nearly as the inverse square of an unsure frequency. As calculated, and in percent of the strongest line above 50 cm⁻¹, the area is 11 at 43 cm⁻¹.", "The line at 122 cm⁻¹ is 87% as strong as the strongest, so a small error could make them change places.", "In the vibration at 212 cm⁻¹, with the largest move of an atom taken as 0.1 Å, the first-order changes of length include 0.00 to +0.02 Å for B–O (1.35 to 1.48 Å long, and changing most at 1.48), −0.03 Å for Li–O (1.91 Å long) and −0.05 to +0.07 Å for Ba–O (2.91 to 3.13 Å long, and changing most at 2.91).", "For the three strongest lines above 50 cm⁻¹, the sites with at least 15% of the kinetic energy are: O2 (33%) and O1 (30%) in the A1 line at 212 cm⁻¹; O4 (39%) and O2 (16%) in the E line at 122 cm⁻¹; O4 (29%), O1 (19%) and O2 (18%) in the E line at 132 cm⁻¹. An element's sites are numbered in the structure's order.", "The polar mode at 43 cm⁻¹ is so soft that a small error in the forces would move it far."]}, "run_times": {"this_property": ["r²SCAN DFPT Γ-point phonons, permittivity and Born charges with their ground state (52 atoms, 3×3×3 k-mesh, further k-points of its own for the field's response): 4.6 min on 16 vCPUs (Intel Xeon).", "r²SCAN DFPT Raman tensors and χ⁽²⁾ with their ground state (52 atoms, 2×2×2 k-mesh, 3×3×3 k-mesh for the density and further k-points of its own for the field's response): 2.2 min on 16 vCPUs (Intel Xeon).", "Together these used 1.8 vCPU-hours."]}}